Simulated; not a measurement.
{"formula": "Zr6Pd7Al16", "space_group": "Fm-3m", "property": "orbital make-up of the electronic states", "method": {"name": "r²SCAN, with Löwdin's projections of the states", "program": "our DFT code", "known_error": "In our tests on 61 crystals, our DFT code and VASP agreed within 0.05 eV on a centre and 1 point on a share nine times in ten, but another choice of orbitals often changes a share by 10 to 60% of itself, and typically moves a centre by 0.1 eV, or by 0.3 for an early metal's d and 0.7 for a metal's p."}, "notes": ["Our DFT code projects the states on free atoms' orbitals, made orthogonal by Löwdin's method, and our own script averages over energy, so counts and shares are approximate.", "A shell's centre is the mean energy of the middle 80% of its filled states, over all its element's atoms, and its marks are the means around their 10% and 90% points. Its count includes its share of the bonds, so a formally empty shell has one too.", "Energies are from the Fermi level, and states are counted down to −12 eV, or −17 for Zr 4d and Al 3p. A shell may have gaps between its marks, so its centre is a mean and needn't be a level. Weight in a distant band can pull a mark far out, and the centre too.", "Densities of states are of both spins, and are converged to about 5%, except beside narrow peaks and in dips. Those at the Fermi level are averaged over about 0.1 eV, so beside a steep edge they take in its tail.", "The rest of the states lies in shells that aren't named, such as most elements' outer s, or in no orbital, as between the atoms. Most metals' empty p shells aren't projected on, so their neighbours' counts and shares take in part of that weight."], "values": {"filled_shells": {"Zr 4d": {"electrons_per_atom": 3.1, "centre_eV": -1.67, "lower_mark_eV": -5.1, "upper_mark_eV": -0.3}, "Pd 4d": {"electrons_per_atom": 9.3, "centre_eV": -4.48, "lower_mark_eV": -5.9, "upper_mark_eV": -2.7}, "Al 3p": {"electrons_per_atom": 2.2, "centre_eV": -3.76, "lower_mark_eV": -7.8, "upper_mark_eV": -0.9}}, "states_at_the_fermi_level_per_eV_per_atom": 0.26, "mean_states_per_eV_per_atom_in_ranges_from_the_fermi_level": {"−1.5 to 0 eV": 0.5, "−0.3 to 0 eV": 0.38, "0 to 0.3 eV": 0.25, "0 to 1.5 eV": 0.4}, "shares_at_the_fermi_level_percent": {"Zr 4d": 47, "Al 3p": 33, "Pd 4d": 7, "the rest": 13}, "states_at_the_fermi_level_per_eV_per_atom_of_its_element": {"Zr 4d": 0.59, "Pd 4d": 0.08, "Al 3p": 0.15}}, "structure": {"cell": {"a": 12.369}, "sites": [["Zr", "24e", 0.3126, 0, 0], ["Pd", "4a", 0, 0, 0], ["Pd", "24d", 0, 0.25, 0.25], ["Al", "32f", 0.1203, 0.1203, 0.1203], ["Al", "32f", 0.3334, 0.3334, 0.3334]], "relaxed_in": "r²SCAN", "starting_structure": "a calculated one from the Materials Project"}, "ground_state": {"method": "r²SCAN", "program": "our DFT code", "energy_above_hull_meV_per_atom": 0, "magnetic_order": "none"}, "notes_on_the_results": {"notes": ["Within 1.5 eV of the Fermi level the density of states, per eV and atom and averaged over about 0.1 eV, is highest (0.73) at −0.85 eV. It stays above half of that from −2.53 to −0.68 eV. Within 1.5 eV of the Fermi level it is lowest (0.14) at +0.45 eV."]}, "run_times": {"this_property": ["Our DFT code, r²SCAN single point with density of states (29 atoms, 5×5×5 k-mesh, 9×9×9 k-mesh for the density of states): 23 s on 16 vCPUs (AMD EPYC)."]}}